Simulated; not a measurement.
{"formula": "Ba2Sr3InAl5", "space_group": "P-6m2", "property": "surface energy and work function", "of": {"face": "(0 0 0 1)", "termination": "half a plane of SrIn, with Ba at 2.18 Å beneath it as cut"}, "method": {"name": "r²SCAN on a slab", "program": "dft", "known_error": "In our r²SCAN tests, work functions were 0.2 eV too low on average and up to 0.7 (37 faces of 16 crystals), and five elements' mean surface energies within 21% of measurement; compounds' are untested."}, "notes": ["The surface stress is rough: in our test on one face of a metal, it went from 0.8 to 1.9 N/m with the mesh and the thickness.", "The cut leaves half of one plane on each side, and a face that ends in a whole plane can have very different values.", "The slab is bare and stoichiometric. A learned potential (PET-OMat) chose its cut and starting positions, from which r²SCAN relaxed it. A reconstruction may have been missed, and no other thickness was tried."], "structure": {"cell": {"a": 5.942, "c": 11.029}, "sites": [["Ba", "2g", 0, 0, 0.1979], ["Sr", "1c", "1/3", "2/3", 0], ["Sr", "2i", "2/3", "1/3", 0.3305], ["In", "1e", "2/3", "1/3", 0], ["Al", "2h", "1/3", "2/3", 0.3151], ["Al", "3k", 0.1593, 0.8407, 0.5]], "relaxed_in": "r²SCAN", "starting_structure": "a calculated one from the Open Quantum Materials Database", "slab": {"atoms": 22, "thickness_A": 11.0, "surface_cell": {"a": 5.94, "b": 10.29, "gamma": 90.0}}}, "values": {"surface_energy_J_per_m2": 0.66, "work_function_eV": 2.8, "tensile_surface_stress_averaged_over_directions_N_per_m": 0.6, "outer_atoms_move_out_from_slab_middle_A": {"Sr": 0.09, "In": -0.5}}, "ground_state": {"method": "r²SCAN", "program": "dft", "energy_above_hull_meV_per_atom": 0, "magnetic_order": "none"}, "notes_on_the_results": {"notes": ["The cut breaks 9.8 Ba–In (4.07 Å), 9.8 Ba–Sr (4.07 Å), 6.5 Sr–In (3.43 to 3.65 Å), 3.3 Ba–Ba (4.37 Å) and 3.3 Sr–Al (3.47 Å) bonds per nm², for the two new faces together.", "Another cut of this face gives 0.54 J/m², as the mean of its two sides.", "Another cut of this face gives 0.58 J/m², as the mean of its two sides."]}, "run_times": {"this_property": ["The learned potential PET-OMat, first guess at the structure, which DFT may not use (11 atoms): 9 s on 4 vCPUs (AMD EPYC).", "The learned potential PET-OMat, screening and relaxations of candidate slabs, 3 runs (at most 112 atoms): from 69 s (1 face) to 3.5 min (12 faces) on 16 vCPUs, summing to 5.9 min.", "r²SCAN relaxation in a fixed cell, 7 runs (cell with vacuum): from 17 s (11 atoms, 49 k-points, 4 steps) to 3.3 min (33 atoms, 21 k-points, 5 steps) on 16 vCPUs, summing to 9.7 min.", "r²SCAN single point, 2 runs (11 atoms): 36 s (100 k-points, cell with vacuum) and 48 s (600 k-points) on 4 vCPUs (Intel Xeon).", "r²SCAN single point, 10 runs: from 45 s (22 atoms, 50 k-points, cell with vacuum) to 2.3 min (33 atoms, 50 k-points, cell with vacuum) on 16 vCPUs (Intel Xeon), summing to 14 min.", "Together these used 8.0 vCPU-hours.", "These runs were for 7 cuts of its faces together."]}}